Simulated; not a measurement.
{"formula": "Y4ScAl2", "space_group": "R-3m", "property": "a calculation that gave no result", "of": {"calculation": "magnetocrystalline anisotropy", "settings": {"functional": "r2SCAN", "self-consistent": false}}, "method": {"name": "magnetocrystalline anisotropy, for the crystal as relaxed in r²SCAN", "program": "dft"}, "caution": "The crystal's structure or ground state is in some doubt; see the notes after the results.", "structure": {"cell": {"a": 5.182, "c": 24.214}, "sites": [["Y", "6c", 0, 0, 0.1344], ["Y", "6c", 0, 0, 0.396], ["Sc", "3a", 0, 0, 0], ["Al", "6c", 0, 0, 0.2649]], "relaxed_in": "r²SCAN", "starting_structure": "a calculated one from the Alexandria database"}, "ground_state": {"method": "r²SCAN", "program": "dft", "energy_above_hull_meV_per_atom": 85, "magnetic_order": "ferromagnetic"}, "notes_on_the_results": {"notes": ["The anisotropy is not settled, since the spins' response to spin–orbit coupling could not be solved.", "The remaining notes are on the crystal's structure and ground state.", "DFT often gives a metal weak moments that the real one lacks, so this one's may not be real."]}, "run_times": {"this_calculation": ["r²SCAN single point with force-theorem magnetic anisotropy, stopped by an error (7 atoms, 196 k-points, spin-polarised): 22 s on 16 vCPUs (Intel Xeon)."]}}